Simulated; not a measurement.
{"property": "capture of carriers at a defect's level", "host": "Hf₀.₅Zr₀.₅O₂ in hafnia's polar orthorhombic form, with Hf and Zr in alternate (001) planes", "formula": "HfZrO4", "space_group": "Pc", "defect": "Ga on a site of Hf next to Sr on a site of Hf", "symbol": "Ga_Hf–Sr_Hf", "level": "(-1/-2)", "series": ["Capture at the levels of Ga_Hf–Sr_Hf in Hf₀.₅Zr₀.₅O₂ in hafnia's polar orthorhombic form, with Hf and Zr in alternate (001) planes", "Capture at the (-1/-2) level of Ga_Hf in Hf₀.₅Zr₀.₅O₂ in hafnia's polar orthorhombic form, with Hf and Zr in alternate (001) planes, alone and with a neighbouring defect", "Capture at the (-1/-2) level of Sr_Hf in Hf₀.₅Zr₀.₅O₂ in hafnia's polar orthorhombic form, with Hf and Zr in alternate (001) planes, alone and with a neighbouring defect"], "method": "Every value is calculated by DFT, and not measured, in our plane-wave PAW DFT code. Each is under its method's name: the screened hybrid HSE06; DD-r²SCAN, which is r²SCAN with a share of 1/ε∞ = 0.205 of unscreened exact exchange; the middle-range hybrid HISS; or plain r²SCAN, whose gap is too narrow. The cell has 144 sites, on r²SCAN's lattice, with one mean-value k-point and smooth cutoffs centred on 510 eV (HSE06 and HISS) and 540 eV (DD-r²SCAN and r²SCAN). Each charge's start came from a search of many sites, shapes and spins in r²SCAN and HSE06, on an earlier build. HSE06 relaxed those starts. To find two states that a downhill path joins, one charge's structure is then given the other charge and relaxed. Each method relaxed both states at those spins, and followed each along the line through the minima, with closed shells kept unpolarised. Lower electronic states were searched for at both minima's structures, and not at the other points. The points take a looser SCF tolerance than the default, which moved a test's energy by under 0.2 meV. Where the carrier leaves its orbital on the defect, the difference of the two curves is extended as a straight line. Levels have Kumagai and Oba's correction (Phys. Rev. B 89, 195205), and count from that method's own band edges. The ions beyond the cell are added, as a second vibration that a point charge displaces, to the relaxation energies, Huang–Rhys factors, light, barriers and cross-sections. Cross-sections follow Alkauskas, Yan and Van de Walle (Phys. Rev. B 90, 075202), on each method's anharmonic curves. All take HSE06's electron–phonon coupling with the bands within 26 meV of the edge, uncorrected for the cell's charge, and a point charge's Sommerfeld factor at HSE06's harmonic mean mass. That analysis is by our own code. There is no spin–orbit coupling, dispersion term, vibrational entropy or narrowing of the gap by vibrations.", "lab_check": {"result": "This kind missed most of the marks that were set before it was compared with measurements. Only its levels passed. The figures are HSE06's, mostly for Si, Ge and GaN, and no gate oxide or silicon nitride was checked.", "levels": "Passed in HSE06 and DD-r²SCAN, and missed in the other two. 55 of 57 were found, and missed by 0.13 eV on average (10% of the gap), and by up to 0.67. DD-r²SCAN's missed by 0.13, HISS's by 0.18 and r²SCAN's by 0.28. Differences within a host missed by 0.14 eV, which is 90% of their mean size, though those over 0.2 eV had the right sign in 93% of pairs. The only three in oxides (Ga₂O₃ and ZnO) were all about 0.4 eV too shallow (34 to 71% of their depth). HSE06's gaps of GaN and AlN are 8% too narrow, and the other hybrids' 5 to 16% too wide. Oxides' gaps may be further off.", "relaxation_energies": "Missed. 20 were too large by 0.17 eV on average (53% of the measured mean), as an offset and not a factor, and the other hybrids' were larger still. In GaN about 0.07 eV of that comes from how the measured ones are defined. Changes within a host were good to 28%, and those over 0.1 eV had the right sign in 96% of pairs. Ten phonon energies were 37% too low, largely as they leave out the ions beyond the cell.", "light": "Missed. All 16 energies were too low, by 0.45 eV on average (17%; DD-r²SCAN's missed by 12% and HISS's by 11%) and by up to 1.3 in ZnO, though changes over 0.2 eV within a host all had the right sign. Ten widths in GaN were within 11% on average, but their order was unreliable.", "cross_sections": "Missed badly. 30 of 44 got a value. The 16 that release under three times their relaxation energy were off by a median factor of 10, and by up to 10⁵. The other 14 were off by a median factor of about 6,000, and by up to 10¹⁰ or more, nearly all too low, as were all 7 at attractive centres.", "barriers": "Missed. The cross-sections' own had a value for only 11, which missed by 0.02 eV on average, or as much as their size. Of the 16 classical barriers on the curves, 8 were under 0.1 eV, and the rest were 0.12 to 2.3 eV. So a high barrier or a small cross-section here doesn't show that the real capture is slow."}, "known_error": "A random sample, of 69 levels of 25 defects, was repeated in HSE06 in a cell about twice as large, at one k-point. In gaps over 2 eV the levels moved by 0.3% of the gap on average, the relaxation energies by 1.5% of their mean and the barriers by 5% of theirs. In narrower gaps those were 1.3%, 7% and 27%, the last mostly in a few cases. Cross-sections typically moved under twofold, but at worst by over 10⁵ (in Ge). By the later, fuller set of those repeats, about one in nine distances between the minima, and one in seven Huang–Rhys factors, moved by 10% or more. Searching 26 crossings in all coordinates changed their barriers by about 20% of their mean, and lowered 5 by over 0.1 eV. In a small cell, VASP's HSE06 repeated 172 sums of the two relaxation energies to 0.3% of their mean in the wider gaps, and to 0.5% in the narrower. In one more it ended in another electronic state, and was 55% higher. A barrier that rests on an extended curve is rough. Searching 61 defects again, with three times the random moves, found a lower state at 7 of their 183 stable charges (4%).", "definitions": "Q is the mass-weighted distance along the straight line from the higher charge's minimum (x = 0) to the lower's (x = 1). A charge's relaxation energy is its energy at the other's structure above its own minimum. Its phonon energy is from the cell's curvature along Q about that minimum, and its Huang–Rhys factor counts the phonons in its relaxation. A barrier on the curves is the least classical energy at which the two states meet, with the carrier at its band's edge. Tunnelling or a crossing off the line can make a real activation energy far lower, and a repulsive centre's field adds to it. Marcus's is (released − λ)²/4λ, for the mean relaxation energy λ, where the two are within twofold. A capture is inverted if it releases more than the final charge's relaxation energy. Light's energies are vertical ones, between the level and that band's edge. They're given where they lie in the gap and both charges keep the carrier on the defect, and don't show that it glows. A width is at half height, for a Gaussian. It takes one vibration along the line for all those in the cell, and so is narrower than they would give wherever soft and stiff ones both take part. A cross-section is for direct capture by many phonons alone, into one final structure, and is the coefficient over √(3kT/m), with the density-of-states mass. It leaves out capture through excited or hydrogen-like states, other vibrations, Auger capture and light, so a real one can be far larger. The carrier is taken to be in its band, though many oxides trap holes by themselves. A host's atom between the sites, with an empty site beside it, has sometimes just swung aside by about 1 Å, with its bonds whole. A small v is a vacancy.", "notes_with_values_in_HSE06_unless_they_name_another_method": ["In this host HSE06 traps a hole with no defect, about 0.35 eV from its band's edge. So a defect binds one only by as much as its level is deeper than that.", "Some of these results are doubtful; see the notes after them."], "band_gap_eV": {"HSE06": 5.62, "DD-r²SCAN": 6.33, "HISS": 6.49, "r²SCAN": 4.47}, "level_above_valence_band_eV": {"HSE06": 2.14, "DD-r²SCAN": 2.34, "HISS": 2.79, "r²SCAN": 1.11}, "distance_between_the_minima_u½Å": {"HSE06": 3.61, "DD-r²SCAN": 3.58, "HISS": 3.49, "r²SCAN": 3.77}, "longest_move_of_an_atom_Å": {"HSE06": 0.47, "DD-r²SCAN": 0.45, "HISS": 0.47, "r²SCAN": 0.44}, "part_of_each_relaxation_energy_from_ions_beyond_the_cell_eV": 0.29, "states": [{"charge": -1, "net_spin_μB": 0, "structure_in_HSE06": "One O lies between the sites, with 1 O at 1.44 Å, 1 Ga at 1.96 Å, 1 Zr at 2.23 Å and 1 Sr at 2.86 Å. One Sr lies 0.33 Å from a 7-fold site of Hf, with 8 O at 2.33 to 2.87 Å. One Ga lies 0.58 Å from a 7-fold site of Hf, with 4 O at 1.84 to 1.96 Å. A 3-fold site of O is empty, 1.17 Å from the O, 1.74 Å from the Sr and 2.48 Å from the Ga.", "relaxation_energy_eV": {"HSE06": 2.64, "DD-r²SCAN": 2.68, "HISS": 3.25, "r²SCAN": 1.63}, "phonon_energy_meV": {"HSE06": 65, "DD-r²SCAN": 65, "HISS": 72, "r²SCAN": 58}, "Huang_Rhys_factor": {"HSE06": 39.0, "DD-r²SCAN": 40.0, "HISS": 45.0, "r²SCAN": 27.0}}, {"charge": -2, "net_spin_μB": 1, "structure_in_HSE06": "One Sr lies on a 7-fold site of Hf, with 8 O at 2.34 to 3.01 Å. One Ga lies 0.42 Å from a 7-fold site of Hf, with 5 O at 1.88 to 2.44 Å. Those two atoms are 3.49 Å apart.", "relaxation_is_a_rough_one_from_an_extended_curve_in": "HSE06, DD-r²SCAN, HISS and r²SCAN", "relaxation_energy_eV": {"HSE06": 4.09, "DD-r²SCAN": 4.17, "HISS": 4.52, "r²SCAN": 3.69}, "phonon_energy_meV": {"HSE06": 41, "DD-r²SCAN": 41, "HISS": 44, "r²SCAN": 35}, "Huang_Rhys_factor": {"HSE06": 97.0, "DD-r²SCAN": 98.0, "HISS": 100.0, "r²SCAN": 100.0}}], "electron_capture": {"reaction": "Ga_Hf–Sr_Hf(-1) + e⁻ → Ga_Hf–Sr_Hf(-2)", "centre": "repulsive", "energy_released_eV": {"HSE06": 3.48, "DD-r²SCAN": 3.99, "HISS": 3.71, "r²SCAN": 3.35}, "barrier_rests_on_an_extended_curve_in": "HSE06, DD-r²SCAN, HISS and r²SCAN", "barrier_on_the_curves_eV": {"HSE06": 0.03, "DD-r²SCAN": 0.0, "HISS": 0.04, "r²SCAN": 0.01}, "Marcus's_barrier_eV": {"HSE06": 0.0, "DD-r²SCAN": 0.02, "HISS": 0.0}, "no_cross_section": "No usable electron–phonon coupling was obtained."}, "hole_capture": {"reaction": "Ga_Hf–Sr_Hf(-2) + h⁺ → Ga_Hf–Sr_Hf(-1)", "centre": "attractive", "energy_released_eV": {"HSE06": 2.14, "DD-r²SCAN": 2.34, "HISS": 2.79, "r²SCAN": 1.11}, "barrier_rests_on_an_extended_curve_in": "r²SCAN", "barrier_on_the_curves_eV": {"HSE06": 0.07, "DD-r²SCAN": 0.03, "HISS": 0.04, "r²SCAN": "0.2 to 0.3, by where the extension begins"}, "Marcus's_barrier_eV": {"HSE06": 0.11, "DD-r²SCAN": 0.09, "HISS": 0.08}, "no_cross_section": "No usable electron–phonon coupling was obtained."}, "agreement_between_methods": {"the_level_lies": {"in the gap's lower half": "HSE06, DD-r²SCAN, HISS and r²SCAN"}, "the_lower_barrier_on_the_curves_is": {"neither, within 0.05 eV or both too high": "HSE06, DD-r²SCAN and HISS"}, "the_electron's_capture_is": {"not inverted": "HSE06, DD-r²SCAN, HISS and r²SCAN"}, "the_hole's_capture_is": {"not inverted": "HSE06, DD-r²SCAN, HISS and r²SCAN"}, "range_of_λ_among_the_hybrids_as_percent_of_its_mean": 15}, "atoms_in_HSE06": {"orbital_that_takes_the_carrier": "By Löwdin's projections at x = 0.5 and one k-point, which can make like atoms differ, it has 43% on O1 (mostly p) and 42% on O2 (mostly p), and 2% on the half of the atoms that is furthest from the defect.", "bonds_and_near_distances_that_change_most_Å_from_-1_to_-2": ["O1–O2 1.437 → 2.073", "O1–Sr1 2.864 → 2.467", "Zr2–O2 2.279 → 2.125", "O5–Sr1 2.872 → 3.011", "Hf1–O1 2.909 → 3.044", "Zr1–O1 2.234 → 2.122"], "columns": "atom | place at x = 0, in Å from the defect's middle | move to x = 1, in Å | moments at x = 0 and 1, in μB | Bader charges likewise", "nearest_atoms": ["O1 | -0.05 -0.95 -0.50 | 0.25 0.39 0.08 | 0.00 0.48 | -0.74 -1.06", "Sr1 | 1.18 1.51 0.30 | 0.04 0.05 0.00 | 0.00 0.02 | 1.61 1.60", "Ga1 | -1.63 -0.65 0.62 | 0.21 -0.05 -0.03 | 0.00 0.00 | 2.02 2.02", "O2 | -0.07 -2.31 -0.94 | 0.03 -0.20 -0.13 | 0.00 0.43 | -0.75 -1.09", "O3 | -2.10 0.82 -0.38 | -0.02 -0.04 0.03 | 0.00 0.00 | -1.37 -1.37", "O4 | -2.63 -1.89 1.54 | 0.02 0.04 -0.04 | 0.00 0.00 | -1.36 -1.36", "O5 | -0.65 0.14 2.04 | -0.03 -0.01 0.10 | 0.00 0.00 | -1.39 -1.38", "Zr1 | 1.12 -1.00 -2.40 | -0.08 -0.02 0.09 | 0.00 0.00 | 2.70 2.72", "O6 | -0.14 2.87 1.64 | -0.01 0.00 0.01 | 0.00 0.00 | -1.37 -1.37", "O7 | 3.19 0.61 -0.58 | 0.05 0.03 0.03 | 0.00 0.00 | -1.37 -1.37", "O8 | 1.98 0.67 2.39 | -0.02 0.03 0.03 | 0.00 0.00 | -1.35 -1.35", "O9 | -0.32 2.87 -1.06 | -0.01 0.01 0.01 | 0.00 0.00 | -1.38 -1.38", "O10 | -2.89 -1.98 -1.00 | -0.02 -0.03 -0.04 | 0.00 0.00 | -1.36 -1.36", "O11 | 2.54 3.21 -1.04 | 0.01 0.02 0.00 | 0.00 0.00 | -1.38 -1.39", "Hf1 | 1.43 -3.29 0.38 | -0.04 0.04 -0.05 | 0.00 0.00 | 2.77 2.78", "Zr2 | -1.66 -3.30 -2.23 | 0.03 0.01 0.00 | 0.00 0.02 | 2.73 2.73", "O12 | 0.48 -4.92 -0.44 | 0.03 -0.08 0.06 | 0.00 0.03 | -1.38 -1.37"]}, "curves_in_HSE06": {"columns": "x | Q in u½Å | the cell's energy in eV above its own minimum, of Ga_Hf–Sr_Hf(-1) | of Ga_Hf–Sr_Hf(-2). Brackets mark a point that the curve leaves out, as one charge's electrons are changing their state there or before it, and a dash one that wasn't obtained.", "points": ["-0.49 | -1.78 | 2.657 | –", "-0.39 | -1.40 | 1.445 | –", "-0.27 | -0.98 | 0.631 | –", "-0.18 | -0.64 | 0.241 | (3.870)", "0.00 | 0.00 | 0.000 | (3.488)", "0.25 | 0.90 | 0.314 | 2.019", "0.50 | 1.81 | 0.996 | 0.798", "0.75 | 2.71 | 1.751 | 0.177", "1.00 | 3.61 | 2.351 | 0.000", "1.22 | 4.39 | (2.704) | 0.110", "1.51 | 5.46 | (3.080) | 0.564", "1.83 | 6.62 | (3.604) | 1.363", "2.20 | 7.93 | – | 2.584"]}, "host_crystal": {"primitive_cell_Å": ["0.0000 5.0511 0.0000", "-0.0077 0.0000 5.0781", "5.2654 0.0000 -0.0080"], "supercell_matrix": [[-2, 1, -1], [1, -2, -1], [-1, -2, 1]], "nearest_image_Å": 12.5, "means_over_directions_in_r²SCAN": {"optical_permittivity": 4.88, "static_permittivity": 23.6, "mean_longitudinal_optical_phonon_meV": 83}, "masses_of_one_band_and_valley_in_HSE06": {"electron": {"density_of_states": 1.8, "harmonic_mean": 1.8}, "hole": {"density_of_states": 2.5, "harmonic_mean": 1.7}}}, "notes_on_the_results": {"notes_with_values_in_HSE06_unless_they_name_another_method": ["At the other charge's structure Ga_Hf–Sr_Hf(-1) has a lower electronic state than the one whose values are given: by 0.39 eV in HSE06 (net spin 0 μB), 0.48 eV in DD-r²SCAN (net spin 2 μB), 0.56 eV in HISS (net spin 0 μB) and 0.33 eV in r²SCAN (net spin 2 μB).", "Ga_Hf–Sr_Hf(-2) is never the lowest charge (a negative U), by at least 0.31 eV: -1 and -3 are equal at 1.83 eV from the valence band's edge.", "In r²SCAN the relaxation energy of Ga_Hf–Sr_Hf(-1) is from a calculated point that the curves leave out, where the carrier has partly spread. The extended curve passes above it, at 1.89 eV, since the spreading lowers that point and the extension can overshoot."]}, "run_times": ["HSE06 relaxation and search for lower electronic states in our DFT code, 3 runs (144 atoms): 31 to 45 s each on one H100.", "HSE06 in our DFT code: both charges' relaxations, the points of both curves, and the searches for lower electronic states (144 atoms): 277 s on one H100.", "HSE06 relaxation of the perfect supercell, and band edges in the primitive cell, in our DFT code (144 atoms): 24 s on one H200.", "HSE06 electron–phonon couplings with the band edges in our DFT code (144 atoms): 68 s on one H100.", "DD-r²SCAN in our DFT code: both charges' relaxations, the points of both curves, and the searches for lower electronic states (144 atoms): 366 s on one H100.", "DD-r²SCAN relaxation of the perfect supercell, and band edges in the primitive cell, in our DFT code (144 atoms): 24 s on one H200.", "HISS in our DFT code: both charges' relaxations, the points of both curves, and the searches for lower electronic states (144 atoms): 405 s on one H100.", "HISS relaxation of the perfect supercell, and band edges in the primitive cell, in our DFT code (144 atoms): 34 s on one H200.", "r²SCAN in our DFT code: both charges' relaxations, the points of both curves, and the searches for lower electronic states (144 atoms): 1,061 s on 32 vCPUs (Intel Xeon 6975P-C).", "r²SCAN relaxation of the perfect supercell, and band edges in the primitive cell, in our DFT code (144 atoms): 17 s on 32 vCPUs (AMD EPYC)."]}